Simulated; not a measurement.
{"material": "amorphous InGaO₃", "nominal_atomic_percent": {"Ga": 20.0, "In": 20.0, "O": 60.0}, "how_its_cells_were_made": "The learned potential PET-MAD-S 1.6 cooled 6 melts of about 100 atoms (starting temperature 3000 to 3400 K) at 66 to 230 K/ps, with its pressure corrected to DFT's, to 45% of their starting temperature, and then to 300 K in a few ps. VASP, in r²SCAN+rVV10 without spin, then relaxed each glass's atoms and volume at 0 K. Springs kept the hot anions from pairing. So fast a quench leaves more disorder than a real glass has, and the composition may really crystallise or unmix.", "cells": 6, "density": {"method": "The volume that VASP's r²SCAN+rVV10 gave after the learned potential's quench.", "known_error": "It was 4% from the measured density (root mean square) in 45 oxide glasses and dense films.", "g_per_cm3": 6.09}, "thermal_conductivity": {"method": "Calculated by the harmonic theory of Allen and Feldman, in r²SCAN+rVV10 without spin, by our plane-wave PAW DFT code. That relaxed each cell's atoms again at its volume, to 0.003 eV/Å, and found its force constants by perturbation theory, at 500 eV and Γ. They were interpolated to 4×4×4 wavevectors, with the long-ranged forces of the Born charges. A mode's diffusivity sums its couplings to the others by the heat flux, and we gave that sum's delta function a Gaussian's standard deviation of 1 meV, which is four spacings of the lower half of the modes. The modes have Bose–Einstein statistics, and the structure is frozen at every temperature. Anharmonicity, the long free paths of sound waves, any electrons' heat and a film's interfaces are left out.", "known_error": "It usually reads low, and it failed its check on films. For about 55 bulk oxide glasses at room temperature, it gave a median 0.8 of the measured value, and 0.65 to 1.1 for eight in ten. About a quarter of those were measured as diffusivities, which we multiplied by our own heat capacities. For 19 oxide and nitride films the median was 0.8 too, but that range was 0.5 to 1.6, and it predicted the changes between one laboratory's films no better than assuming none. In–Zn and In–Ga–Zn oxides read 0.45 to 0.75, and no oxide of Hf or Zr could be checked. Other temperatures are nearly unchecked, and the cold values can be much lower still, as Si₃N₄'s was at 100 K.", "numerical_tests": "In tests on three to fourteen oxide cells each, other k-points, a higher cutoff or HSE06 moved the value at 300 K by under 2%. Twice the atoms moved Al₂O₃'s by 2%, and SiO₂'s by −1 ± 8%. VASP's force constants, with our own sum, agreed within 3% in two cells.", "cautions": ["Some of these results are doubtful; see the notes after them."], "at_300_k_w_per_m_k": 0.778, "its_standard_error_over_the_cells": 0.02, "by_cell_at_300_k_w_per_m_k": {"1": 0.804, "2": 0.806, "3": 0.821, "4": 0.761, "5": 0.757, "6": 0.719}, "thermal_diffusivity_at_300_k_mm2_per_s": 0.31, "by_temperature_w_per_m_k": {"100 K": 0.448, "150 K": 0.583, "200 K": 0.673, "250 K": 0.735, "300 K": 0.778, "400 K": 0.831, "500 K": 0.859, "600 K": 0.876}, "notes_on_the_results": {"cautions": ["In cell 2, the Bragg reflections are near or over our limit for a glass, so there may be some crystalline order."]}}, "minimum_thermal_conductivity": {"method": "Cahill and Pohl's formula, for comparison, with the speeds of sound from Voigt's averages of VASP's r²SCAN+rVV10 elastic constants. For those a learned potential proposed how the ions follow a strain.", "known_error": "For about 75 oxides and nitrides, the value at 300 K was a median 1.0 times the measured one, and 0.7 to 1.6 for eight in ten. Such cells' Young's moduli average about a fifth under the measured ones, so the speeds are probably a tenth low.", "longitudinal_and_transverse_speeds_km_per_s": [5.0, 2.59], "at_300_k_w_per_m_k": 0.93, "at_high_temperature_w_per_m_k": 1.0}, "thermodynamics": {"method": "Our harmonic sums over the same r²SCAN+rVV10 modes of our DFT code, at constant volume.", "known_error": "They weren't checked against measurements. They leave out anharmonicity, expansion, the glass transition and the configurational entropy.", "heat_capacity_j_per_g_k": {"100 K": 0.182, "150 K": 0.265, "200 K": 0.329, "250 K": 0.376, "300 K": 0.411, "400 K": 0.456, "500 K": 0.481, "600 K": 0.497}, "vibrational_entropy_at_300_k_j_per_k_and_mole_of_atoms": 21.0, "zero_point_energy_mev_per_atom": 65.7}, "vibrations": {"method": "Our sums over the same harmonic r²SCAN+rVV10 modes and Allen–Feldman diffusivities of our DFT code, with the cells pooled. A participation ratio is 1 where all atoms share a mode's energy equally.", "known_error": "They weren't checked against measurements. In four cells of various glasses, VASP's wavenumbers agreed within about 5 cm⁻¹ (root mean square). So small a cell describes the lowest band poorly, and overstates a localised mode's participation ratio.", "columns": ["per cent of the modes", "their mean diffusivity in mm²/s", "per cent of the conductivity at 300 K", "their mean participation ratio at Γ", "per cent of the infrared intensity at Γ, by the Born charges of every cell"], "by_wavenumber_per_cm": {"0 to 50": [1.9, 0.794, 6.4, 0.2, 0.3], "50 to 100": [8.5, 0.493, 17.3, 0.28, 1.2], "100 to 150": [11.3, 0.422, 19.5, 0.34, 2.5], "150 to 200": [9.9, 0.38, 14.9, 0.39, 4.0], "200 to 250": [8.9, 0.312, 10.6, 0.4, 6.6], "250 to 300": [8.1, 0.239, 7.0, 0.38, 6.4], "300 to 350": [6.7, 0.205, 4.7, 0.32, 7.2], "350 to 400": [5.5, 0.188, 3.4, 0.24, 8.3], "400 to 450": [4.8, 0.171, 2.5, 0.21, 10.6], "450 to 500": [5.7, 0.208, 3.3, 0.22, 16.0], "500 to 550": [5.7, 0.224, 3.3, 0.22, 10.6], "550 to 600": [5.6, 0.202, 2.6, 0.23, 8.4], "600 to 650": [5.4, 0.174, 2.0, 0.18, 6.9], "650 to 700": [5.0, 0.164, 1.5, 0.16, 5.5], "700 to 750": [4.0, 0.113, 0.8, 0.11, 3.2], "750 to 800": [2.3, 0.057, 0.2, 0.06, 1.8], "800 to 850": [0.5, 0.014, 0.0, 0.03, 0.5], "850 to 900": [0.1, 0.003, 0.0, 0.02, 0.1]}}, "dielectric_response": {"method": "Perturbation theory in r²SCAN+rVV10 by our DFT code, on a shifted 2×2×2 mesh, with the ions' part from the harmonic modes at Γ. One soft mode can dominate that part in a cell, so these are medians over every cell.", "known_error": "These weren't themselves checked against measurements. In 356 oxide cells both constants were a median 2% above those of a method in VASP, whose static constant erred by about 25% against measured oxides. That one was 1.6 to 1.8 times too high for five of nine films with much La or Zr, and only 0.4 to 0.6 of the four highest measured constants, those of Nb₂O₅, SrTa₂O₆, LaLuO₃ and a bismuth borate.", "electronic_dielectric_constant": 4.03, "static_dielectric_constant": 14.9, "mean_born_charges_e": {"Ga": 2.93, "In": 3.25, "O": -2.06}}, "notes_on_the_results": {"remarks": ["1 of the 6 melts showed Bragg peaks at first, and ended amorphous only when cooled again, faster."]}, "run_times": ["r²SCAN+rVV10 relaxation, perturbation theory with a field and Allen–Feldman sums in our DFT code, 6 runs (100 atoms): 576 to 666 s each on 16 vCPUs (AMD EPYC)."]}